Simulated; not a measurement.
{"formula": "FeSi4P4", "space_group": "P1", "property": "Seebeck coefficient against doping and temperature", "of": {"carriers": "holes"}, "method": {"name": "Boltzmann equation at a constant relaxation time, on HSE06's bands with spin–orbit coupling, as our own script fitted them to its levels and r²SCAN's", "program": "The DFT code and BoltzTraP2 26.3.1"}, "notes": ["BoltzTraP2 interpolated the bands from 676 k-points that symmetry leaves distinct, and misses further points near the edges by about 2 meV.", "Each mass is that of one parabolic band with as many holes and the same conductivity or Seebeck coefficient.", "The values without an axis are for grains of all orientations side by side. In so low a symmetry the axes are the conductivity's principal ones, which are found anew at each doping and temperature.", "While one sign of carrier conducts, the coefficient depends on how the relaxation time changes with energy, and not on its length. The second set of values has scattering in proportion to the density of states, which in doped crystals missed measurements by more, nearly always falling short, and sometimes had the wrong sign.", "Doping only moves the Fermi level in the static crystal's bands, which is crude at 10²¹ per cm³. Phonon drag and polarons are left out, and whether the crystal can be so doped or so heated isn't calculated.", "The remaining notes are on the crystal's structure and ground state.", "The gap in r²SCAN is typically 20 to 30% too narrow, by our tests."], "caution": "Some of these results are doubtful; see the notes after them.", "values": {"net_doping_per_cm3": [1e+18, 1e+19, 1e+20, 1e+21], "seebeck_coefficient_microvolt_per_K": {"300 K": [467, 277, 129, 62], "600 K": [619, 423, 244, 127], "900 K": [723, 526, 334, 178]}, "seebeck_coefficient_with_scattering_by_density_of_states_microvolt_per_K": {"300 K": [366, 181, 40, -21], "600 K": [497, 301, 121, 2], "900 K": [587, 389, 198, 44]}, "seebeck_coefficient_by_axis_microvolt_per_K": {"best conducting": {"300 K": [468, 278, 130, 53], "600 K": [614, 418, 237, 112], "900 K": [710, 512, 321, 162]}, "second": {"300 K": [464, 274, 126, 65], "600 K": [617, 421, 242, 130], "900 K": [724, 526, 336, 213]}, "third": {"300 K": [468, 278, 129, 87], "600 K": [640, 445, 269, 164], "900 K": [759, 561, 371, 182]}}, "conductivity_over_relaxation_time_1e18_per_ohm_m_s": {"300 K": [0.057, 0.55, 4.4, 23], "600 K": [0.035, 0.35, 3.2, 20], "900 K": [0.023, 0.23, 2.2, 17]}, "conductivity_over_relaxation_time_by_axis_1e18_per_ohm_m_s": {"best conducting": {"300 K": [0.1, 1.0, 8.2, 42], "600 K": [0.064, 0.63, 5.7, 35], "900 K": [0.04, 0.39, 3.8, 27]}, "second": {"300 K": [0.039, 0.38, 3.0, 15], "600 K": [0.024, 0.23, 2.1, 13], "900 K": [0.015, 0.15, 1.4, 12]}, "third": {"300 K": [0.028, 0.28, 2.2, 13], "600 K": [0.019, 0.19, 1.7, 13], "900 K": [0.014, 0.14, 1.4, 11]}}, "undoped_seebeck_coefficient_microvolt_per_K": {"900 K": -376}, "undoped_seebeck_coefficient_with_scattering_by_density_of_states_microvolt_per_K": {"900 K": -530}, "undoped_seebeck_coefficient_by_axis_microvolt_per_K": {"best conducting": {"900 K": -359}, "second": {"900 K": -564}, "third": {"900 K": -136}}, "undoped_conductivity_over_relaxation_time_1e18_per_ohm_m_s": {"900 K": 0.00015}, "undoped_conductivity_over_relaxation_time_by_axis_1e18_per_ohm_m_s": {"best conducting": {"900 K": 0.00026}, "second": {"900 K": 0.00012}, "third": {"900 K": 7.7e-05}}, "undoped_carriers_of_each_sign_per_cm3": {"900 K": 2200000000000000.0}, "fermi_level_below_the_valence_band_top_eV": {"300 K": [-0.07, 0.0, 0.08, 0.22], "600 K": [-0.23, -0.11, 0.02, 0.19], "900 K": [-0.43, -0.25, -0.07, 0.14]}, "conductivity_mass_in_electron_masses": {"300 K": [0.5, 0.51, 0.63, 1.2], "600 K": [0.8, 0.81, 0.89, 1.4], "900 K": [1.2, 1.2, 1.3, 1.7]}, "seebeck_mass_in_electron_masses": {"300 K": [0.81, 0.85, 1.1, 2.1], "600 K": [1.3, 1.3, 1.5, 2.4], "900 K": [2.0, 2.0, 2.1, 2.6]}, "highest_power_factor_over_relaxation_time_1e10_W_per_m_K2_s": {"300 K": 9.0, "600 K": 32, "900 K": 53}, "doping_at_that_power_factor_per_cm3": {"300 K": 1e+21, "600 K": 1e+21, "900 K": 1e+21}, "seebeck_coefficient_at_that_power_factor_microvolt_per_K": {"300 K": 62, "600 K": 127, "900 K": 178}, "with_a_coefficient_of_at_least_100_microvolt_per_K": {"highest_power_factor_over_relaxation_time_1e10_W_per_m_K2_s": {"300 K": 7.8}, "doping_at_that_power_factor_per_cm3": {"300 K": 2e+20}, "seebeck_coefficient_at_that_power_factor_microvolt_per_K": {"300 K": 101}}, "gap_of_these_bands_eV": 1.76}, "structure": {"cell": {"a": 4.873, "b": 5.545, "c": 6.06, "alpha": 85.34, "beta": 68.37, "gamma": 70.39}, "sites": [["Fe", "1a", 0, 0, 0], ["Si", "1a", 0.2385, 0.3382, 0.431], ["Si", "1a", 0.3458, 0.5999, 0.8853], ["Si", "1a", 0.681, 0.7771, 0.2165], ["Si", "1a", 0.8473, 0.9715, 0.6973], ["P", "1a", 0.1568, 0.0112, 0.3092], ["P", "1a", 0.3296, 0.2194, 0.7686], ["P", "1a", 0.6341, 0.3998, 0.1177], ["P", "1a", 0.7637, 0.6423, 0.5646]], "relaxed_in": "r²SCAN", "starting_structure": "a calculated one from the Materials Project"}, "ground_state": {"method": "r²SCAN", "program": "dft", "energy_above_hull_meV_per_atom": 0, "magnetic_order": "none"}, "notes_on_the_results": {"notes": ["The bands are r²SCAN's, corrected by a fit to HSE06's own levels at 108 k-points. Near the edges the fit misses a point that is left out of it by about 27 meV, on average.", "The bands have a gap of 1.76 eV, against a gap of 1.27 eV in r²SCAN with spin–orbit coupling.", "Within 0.3 eV of their top, the valence bands have maxima at a point near k = (0.37, 0.62, 0.4) (2 valleys, with one spin), at a point near k = (0.37, 0.62, 0.4) (2 valleys, with one spin, 0.02 eV lower), at the zone-boundary point k = (0.5, 0, 0.5) (one valley, 0.11 eV lower), at a point near k = (0.06, 0.14, 0.1) (2 valleys, 0.23 eV lower) and further off at other points. Here k is in the reciprocal axes of the conventional cell. Valleys with a barrier of under 15 meV between them count as one. Where the coupling parts the spins, a valley that is named for a point may lie beside it.", "The undoped values hang on the gap, and the coefficient above all on the assumption that electrons and holes have the same relaxation time. At 900 K they hold only for a perfect crystal, since a real one's defects can outnumber so few carriers. At 900 K the coefficient can be tens of μV/K off, since the sums count no state over 18 kT from the Fermi level. At 300 and 600 K the gap is too wide for the sums to give them.", "The highest power factor is sought among the dopings of 10¹⁷ to 10²¹ per cm³ that give the coefficient the carriers' own sign, and leave the Fermi level within 0.5 eV of the gap. At 300, 600 and 900 K it is still rising at one of those limits. At 300 K its coefficient is under 100 μV/K in size, so the carriers' own conduction of heat would leave a poor thermoelectric."], "on_the_method": {"known_error": "In our only tests with gaps over 1 eV in r²SCAN, on three oxides and TiCoSb, whose gaps reach 2.2 eV, it fell short of all 14 measured coefficients, typically by a third."}}, "run_times": {"this_property": ["r²SCAN+SOC single point with band energies, 8 runs (9 atoms, 75 k-points): from 13 s (bands at 31 k-points) to 32 s (bands at 217 k-points) on 16 vCPUs (AMD EPYC), summing to 3.4 min.", "Gaussian-process model of a hybrid's correction to the bands, 5 runs: 3 to 8 s each on 4 vCPUs (AMD EPYC), summing to 29 s.", "HSE06+SOC single point with band energies, 4 runs (9 atoms, 60 k-points, light settings): from 1.8 min (bands at 23 k-points) to 2.1 min (bands at 18 k-points) on 16 vCPUs (AMD EPYC), summing to 7.8 min.", "BoltzTraP2, band interpolation and Boltzmann transport (9 atoms, 16 bands, 676 irreducible k-points): 17 s on 4 vCPUs (AMD EPYC).", "BoltzTraP2, band interpolation and search for valleys (9 atoms, 16 bands, 676 irreducible k-points): 10 s on 4 vCPUs (AMD EPYC).", "Together these used 3.0 vCPU-hours."]}}